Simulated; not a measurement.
{"formula": "Ba3In2PuO9", "space_group": "P-3m1", "property": "relaxed structure and formation energy", "method": {"name": "r²SCAN+U (U = 1 eV on Pu)", "program": "dft", "known_error": "On 18 oxides and halides of Np and Pu in our tests, each left out of the fit of its elements' energies, it missed measured formation enthalpies by 0.04 eV per atom on average, but, partly against estimated enthalpies, it put some halides 0.05 to 0.27 too low."}, "notes": ["A learned potential took the relaxation's first steps, and DFT finished it. No distortion of lower symmetry was looked for, except any that an order of spins or orbitals brings, so the crystal may be unstable against one.", "The values with spin–orbit coupling rest on a further run, with no atom moved and the spins started along c. All the others leave it out.", "The hull is built from a list of measured and predicted phases of these elements, in the same method. Most of those were relaxed by a learned potential and then loosely by DFT, which in a few left the potential's cell as it was.", "The energies of the metals with a U, and of O₂, F₂ and Cl₂, each have a shift that is fitted to measured formation enthalpies.", "The density takes Pu's mass number as 244.", "A label such as Ba1 counts that element's sites, in the structure's order.", "The formation energy is relative to bcc Ba, tetragonal In, Pu's fitted energy and O₂'s fitted energy.", "Our list of phases has no other structure of this formula, so none was compared.", "The moments on plutonium are the spins alone, without the orbital moment, which opposes the spin and is usually as large or larger. The real moments on plutonium, and their order, may be quite different, or they may vanish.", "Plutonium has no stable isotope, so this crystal is radioactive.", "Its gap is called direct or indirect in the zone of the magnetic cell, which is twice as large as the crystal's primitive cell and folds its bands.", "The formation energy isn't corrected for spin–orbit coupling.", "In our tests on NpO₂ and PuO₂, the gap in r²SCAN+U was 0.9 to 1.4 eV too narrow (against the measured gaps in McCleskey et al., J. Appl. Phys. 113, 013515, 2013).", "With spin–orbit coupling a gap in r²SCAN+U is usually too narrow, so it needn't be nearer the real one than the gap without.", "r²SCAN+U can choose the wrong magnetic order, or give one to a crystal that really has none."], "caution": "Some of these results are doubtful; see the notes after them.", "values": {"formation_energy_eV_per_atom": -2.687, "energy_above_hull_meV_per_atom": 0, "band_gap_eV": 1.24, "gap_is_direct": false, "least_direct_gap_eV": 1.36, "density_g_per_cm3": 7.44, "volume_Å3_per_atom": 15.32, "magnetic_order": "antiferromagnetic", "kind_of_order_is_decided_in_this_method": true, "net_moment_μB_per_formula_unit": 0.0, "band_gap_with_spin_orbit_eV": 1.02, "dimensions_of_bonding": 3, "is_polar": false, "nearest_neighbours_Å": {"Pu–O": 2.06, "In–O": 2.1, "Ba–O": 2.85}, "neighbours": {"Ba1": "12 O (6 at 3.00 and 6 at 3.01 Å) [BaO₁₂ cuboctahedron]", "Ba2": "12 O (3 at 2.85, 6 at 3.01 and 3 at 3.18 Å) [BaO₁₂ cuboctahedron]", "In": "6 O (3 at 2.10 and 3 at 2.21 Å) [InO₆ octahedron]", "Pu": "6 O at 2.06 Å [PuO₆ octahedron]", "O1": "2 In at 2.10 Å (180° apart) and 4 Ba (2 at 2.85 and 2 at 3.00 Å)", "O2": "1 Pu at 2.06 Å, 1 In at 2.21 Å and 4 Ba (3 at 3.01 and 1 at 3.18 Å)"}, "shortest_distances_of_other_pairs_Å": {"Ba–In": 3.45, "Ba–Pu": 3.7}, "lowest_mixture_of_other_formulas": [{"formula": "Ba2InPuO6", "space_group": "I4/m", "share_of_atoms": 0.667, "formation_energy_eV_per_atom": -2.906, "structure_is_from": "Alexandria"}, {"formula": "BaIn2O4", "space_group": "P2_1/m", "share_of_atoms": 0.233, "formation_energy_eV_per_atom": -2.255, "structure_is_from": "OQMD"}, {"formula": "BaO2", "space_group": "I4/mmm", "share_of_atoms": 0.1, "formation_energy_eV_per_atom": -2.186, "structure_is_from": "the Materials Project"}], "energy_above_that_mixture_meV_per_atom": -5}, "structure": {"cell": {"a": 5.991, "c": 7.393}, "sites": [["Ba", "1a", 0, 0, 0], ["Ba", "2d", "1/3", "2/3", 0.3061], ["In", "2d", "1/3", "2/3", 0.8392], ["Pu", "1b", 0, 0, 0.5], ["O", "3e", 0.5, 0, 0], ["O", "6i", 0.1619, 0.8381, 0.6619]], "relaxed_in": "r²SCAN+U (U = 1 eV on Pu)", "before_relaxation": {"source": "a calculated one from the Alexandria database", "space_group": "P-3m1", "cell": {"a": 6.07, "c": 7.453}, "sites": [["Ba", "1a", 0, 0, 0], ["Ba", "2d", "1/3", "2/3", 0.3064], ["In", "2d", "1/3", "2/3", 0.8384], ["Pu", "1b", 0, 0, 0.5], ["O", "3e", 0.5, 0, 0], ["O", "6i", 0.1613, 0.8387, 0.6606]]}}, "notes_on_the_results": {"notes": ["Through its 12 O, Ba1 shares faces with 6 Ba, 6 In and 2 Pu, and corners with 12 Ba. Through its 12 O, Ba2 shares faces with 6 Ba, 5 In and 3 Pu, and corners with 12 Ba. Through its 6 O, In shares faces with 8 Ba, and corners with 3 In (In–O–In 180°) and 3 Pu. Through its 6 O, Pu shares faces with 8 Ba, and corners with 6 In.", "Occupations of the f shells' natural orbitals, out of 1 for each spin, with U = 1 eV on Pu: Pu, majority 0.99, 0.98, 0.47 × 2, 0.34, 0.20 × 2 and minority 0.27, 0.26, 0.25, 0.15 × 2, 0.10, 0.00. These 5f orbitals are found without spin–orbit coupling, which would mix them, so the real states are combinations of them.", "The electrons with a U may settle in several states, and this is the lowest that a search found in this cell."]}, "run_times": {"relaxation_and_ground_state": ["The learned potential PET-OMat, first guess at the structure, which DFT may not use (15 atoms): 8 s on 4 vCPUs (AMD EPYC).", "r²SCAN+U single point, 10 runs: from 7 s (15 atoms, 36 k-points, light settings) to 93 s (30 atoms, 12 k-points, spin-polarised, light settings) on 4 vCPUs (Intel Xeon), summing to 6.5 min.", "r²SCAN+U single point, 5 runs (spin-polarised): from 13 s (30 atoms, 24 k-points, light settings) to 2.5 min (30 atoms, 120 k-points) on 16 vCPUs (Intel Xeon), summing to 4.0 min.", "r²SCAN+U search for the lowest filling of the orbitals, 2 runs (spin-polarised, light settings): 56 s (30 atoms, 8 k-points) and 2.1 min (15 atoms, 18 k-points) on 4 vCPUs (Intel Xeon).", "r²SCAN+U relaxation (15 atoms, 100 k-points, spin-polarised, 7 steps): 65 s on 16 vCPUs (Intel Xeon).", "r²SCAN+U single point with band energies, 3 runs (30 atoms, spin-polarised): from 70 s (18 k-points, bands at 13 k-points) to 3.0 min (120 k-points, bands at 72 k-points) on 16 vCPUs (Intel Xeon), summing to 6.2 min.", "r²SCAN+U+SOC single point with band energies, 2 runs (30 atoms, 18 k-points): 4.9 min (bands at 13 k-points) and 48 min (with a search for the band edges over many further k-points) on 16 vCPUs (Intel Xeon).", "Together these used 18 vCPU-hours."]}}